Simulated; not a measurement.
{"formula": "Ti4Co7Si6", "space_group": "Im-3m", "property": "relaxed structure and formation energy", "method": {"name": "r²SCAN", "program": "dft", "known_error": "On alloys and other crystals with few anions or none in our tests, it missed measured formation enthalpies by 0.05 eV per atom and volumes by 1.5% on average. Its competing phases and elements may have used any of our builds. Put on one zero, their energies agreed within 0.13 meV per atom in nine of ten, but about one magnetic run in fifty ended in another state."}, "notes": ["A learned potential took the relaxation's first steps, and DFT finished it. No distortion of lower symmetry was looked for, except any that an order of spins or orbitals brings, so the crystal may be unstable against one.", "The hull is built from a list of measured and predicted phases of these elements, in the same method. Most of those were relaxed by a learned potential and then loosely by DFT, which in a few left the potential's cell as it was.", "In our tests the cohesive energies of 22 transition metals missed by 0.4 eV per atom on average, and a compound carries its elements' errors in proportion.", "The states at the Fermi level are averaged over about 0.1 eV.", "A label such as Co1 counts that element's sites, in the structure's order.", "The formation energy is relative to ω-Ti (lower in r²SCAN than its usual form), ferromagnetic fcc Co (lower in r²SCAN than its usual form) and diamond Si.", "Our list of phases has no other structure of this formula, so none was compared.", "r²SCAN puts the magnetic metals Cr, Fe and Co too low in energy beside many of their compounds, so one that has been made can seem unstable, most of all where that element is among its competing phases. In our tests, the formation energies of CoSb, Co₂P, Zr₂Co, HfCo₂, FeGe, FeSi and Cr₃Si lay about 0.1 to 0.2 eV per atom above measured ones, but those of Pt's alloys with Cr or Fe (CrPt₃, FePt, FePt₃ and Fe₃Pt) lay about as far below."], "structure": {"cell": {"a": 7.432}, "sites": [["Ti", "8c", 0.25, 0.25, 0.25], ["Co", "2a", 0, 0, 0], ["Co", "12d", 0.25, 0, 0.5], ["Si", "12e", 0.3182, 0, 0]], "relaxed_in": "r²SCAN", "before_relaxation": {"source": "a guess, made by putting other elements into another crystal's structure, and relaxing or resizing it with learned potentials", "space_group": "Im-3m", "cell": {"a": 7.43}, "sites": [["Ti", "8c", 0.25, 0.25, 0.25], ["Co", "2a", 0, 0, 0], ["Co", "12d", 0.25, 0, 0.5], ["Si", "12e", 0.3192, 0, 0]]}}, "values": {"formation_energy_eV_per_atom": -0.658, "energy_above_hull_meV_per_atom": 20, "cohesive_energy_eV_per_atom": 5.35, "band_gap_eV": 0.0, "states_at_fermi_level_per_eV_per_atom": 0.59, "unenhanced_sommerfeld_coefficient_mJ_per_K2_per_mol_of_atoms": 1.39, "density_g_per_cm3": 6.25, "volume_Å3_per_atom": 12.07, "magnetic_order": "none", "dimensions_of_bonding": 3, "is_polar": false, "nearest_neighbours_Å": {"Co–Si": 2.3, "Ti–Co": 2.63}, "neighbours": {"Ti": "6 Co at 2.63 Å and 6 Si at 2.68 Å [distorted cuboctahedron]", "Co1": "6 Si at 2.36 Å [octahedron]", "Co2": "4 Si at 2.30 Å, 4 Co at 2.63 Å and 4 Ti at 2.63 Å [distorted cuboctahedron]", "Si": "5 Co (4 at 2.30 and 1 at 2.36 Å) and 4 Ti at 2.68 Å"}, "shortest_distances_of_other_pairs_Å": {"Si–Si": 2.7, "Ti–Ti": 3.72}, "lowest_mixture_of_other_formulas": [{"formula": "TiCoSi", "space_group": "Pnma", "share_of_atoms": 0.529, "formation_energy_eV_per_atom": -0.762, "structure_is_from": "the Materials Project"}, {"formula": "CoSi", "space_group": "P2_13", "share_of_atoms": 0.235, "formation_energy_eV_per_atom": -0.479, "structure_is_from": "the Materials Project"}, {"formula": "Co2TiSi", "space_group": "Fm-3m", "share_of_atoms": 0.235, "formation_energy_eV_per_atom": -0.685, "structure_is_from": "the Materials Project"}], "energy_above_that_mixture_meV_per_atom": 20}, "notes_on_the_results": {"notes": ["The relaxed crystal is itself among the listed phases, one built by analogy with a form of Ti₄Co₇Ge₆.", "No lower state came from starting with parallel or opposed spins. The relaxation ended with a net 0.36 μB in its cell of 17 atoms, which counts as only a trace, so the final run had no spin."]}, "run_times": {"relaxation_and_ground_state": ["The learned potential PET-OMat, first guess at the structure, which DFT may not use (17 atoms): 8 s on 4 vCPUs (AMD EPYC).", "r²SCAN single point, 6 runs (17 atoms): from 6 s (6×6×6 k-mesh, light settings) to 24 s (6×6×6 k-mesh, spin-polarised, light settings) on 4 vCPUs (AMD EPYC), summing to 76 s.", "r²SCAN single point, 4 runs (spin-polarised, light settings): from 12 s (17 atoms, 6×6×6 k-mesh) to 30 s (34 atoms, 108 k-points) on 16 vCPUs (AMD EPYC), summing to 89 s.", "r²SCAN relaxation (17 atoms, 6×6×6 k-mesh, spin-polarised, 5 steps): 14 s on 16 vCPUs (AMD EPYC).", "r²SCAN single point with band energies (17 atoms, 6×6×6 k-mesh, bands at 50 k-points): 12 s on 4 vCPUs (AMD EPYC).", "Together these used 34 vCPU-minutes."]}}